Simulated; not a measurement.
{"formula": "Co2TiAl", "space_group": "Fm-3m", "property": "relaxed structure and ground state", "method": {"name": "r²SCAN0", "program": "dft", "in_general": "The crystal is relaxed with density functional theory in a plane-wave PAW code, using r²SCAN0, a hybrid of r²SCAN with a quarter of exact exchange, with spin. DFT starts from a learned potential's guess (PET-MAD or PET-OMat) where that lies near the starting structure, and from the starting structure too where the guess goes far. A few collinear magnetic orders are tried wherever a moment survives, and the relaxation keeps the starting symmetry unless such an order lowers it. All this is at 0 K, for perfectly ordered crystals, without zero-point energy, spin–orbit coupling, a Hubbard U or long-range dispersion forces. Here r²SCAN relaxes each crystal first and searches its magnetic orders. r²SCAN0 then relaxes it again on a coarser k-mesh, and its energy is corrected to the usual mesh by the change that r²SCAN shows between the two. In HSE06, where we tested it, that leaves an error of about 2 meV per atom in an insulator, and up to 20 in a metal. Where both functionals give a crystal no moments and a gap of over 0.15 eV, and r²SCAN shows that the coarser mesh displaces its structure, that is corrected in the same way.", "caveats": ["In a magnetic alloy or element, r²SCAN0 has several states of the d orbitals, and one of lower symmetry may lie below this one. In our tests in HSE06 one did in four of eight such metals, by 0.04 to 0.21 eV per atom.", "The hcp Co that was compared keeps the crystal's symmetry. In our tests in HSE06, a state of its d orbitals with lower symmetry lay up to 0.11 eV per atom below that, though still above fcc Co."]}, "notes": ["In a magnetic alloy or element, r²SCAN0 has several states of the d orbitals, and one of lower symmetry may lie below this one. In our tests in HSE06 one did in four of eight such metals, by 0.04 to 0.21 eV per atom.", "r²SCAN0 began from r²SCAN's result, and ran on a coarser k-mesh. Its energy is corrected to the usual mesh by the change that r²SCAN shows between the two, which in a metal leaves it uncertain by 5 to 20 meV per atom.", "The hcp Co that was compared keeps the crystal's symmetry. In our tests in HSE06, a state of its d orbitals with lower symmetry lay up to 0.11 eV per atom below that, though still above fcc Co."], "values": {"volume_Å3_per_atom": 12.8, "density_g_per_cm3": 6.25, "band_gap_eV": 0.0, "magnetic_order": "antiferromagnetic", "net_spin_moment_μB_per_formula_unit": 0.0, "largest_atomic_spin_moment_μB": 1.71}, "structure": {"cell": {"a": 5.894}, "sites": [["Co", "8c", 0.25, 0.25, 0.25], ["Ti", "4a", 0, 0, 0], ["Al", "4b", 0.5, 0.5, 0.5]], "relaxed_in": "r²SCAN0", "starting_structure": "a calculated one from the Materials Project", "before_relaxation": {"space_group": "Fm-3m", "cell": {"a": 5.799}, "sites": [["Co", "8c", 0.25, 0.25, 0.25], ["Ti", "4a", 0, 0, 0], ["Al", "4b", 0.5, 0.5, 0.5]]}}, "notes_on_the_results": {"notes": ["Relaxed Co₂TiAl: space group Fm-3m, 4 atoms in the primitive cell, 12.80 Å³ per atom, 6.25 g/cm³", "Neighbours: Co has 4 Al at 2.55 Å, 4 Ti at 2.55 Å and 6 Co at 2.95 Å. Ti has 8 Co at 2.55 Å and 6 Al at 2.95 Å. Al has 8 Co at 2.55 Å and 6 Ti at 2.95 Å.", "Formation energy: −0.687 eV per atom, from hcp Co (space group P6_3/mmc, antiferromagnetic in the lowest state that our search found in r²SCAN0, unlike the real metal), ω-Ti (space group P6/mmm; r²SCAN0 puts this form 25 meV per atom lower than hcp Ti) and fcc Al (space group Fm-3m).", "Magnetism: antiferromagnetic, with no net moment. Spins are opposed in 1/3 of the Co–Co pairs at 2.95 Å and in 2/3 at 4.17 Å. The spins form alternating (100) layers, 2.9 Å apart. The moments within atomic spheres, whose radii are about 0.4 of each atom's shortest bond and so grow with it, are Co ±1.71 μB. This order is the lowest that a search in r²SCAN found from nine collinear starts. In r²SCAN itself, the best order with opposed spins lies 23 meV per Co below parallel spins.", "This order strains the crystal by up to 1.5%, which is averaged out in the structure above.", "r²SCAN had relaxed the crystal to 12.31 Å³ per atom.", "Band gap (r²SCAN0): none, so it is a metal."]}, "run_times": {"this_calculation": ["r²SCAN single point, 14 runs: from 3 s (4 atoms, 9×9×9 k-mesh, light settings) to 43 s (8 atoms, 864 k-points, spin-polarised) on 4 vCPUs, summing to 4.6 min.", "r²SCAN relaxation (4 atoms, 9×9×9 k-mesh, spin-polarised, 5 steps): 8 s on 4 vCPUs (AMD EPYC).", "r²SCAN relaxation, 3 runs (spin-polarised): from 6 s (8 atoms, 392 k-points, 6 steps) to 8 s (8 atoms, 864 k-points, 5 steps) on 16 vCPUs (AMD EPYC), summing to 22 s.", "r²SCAN single point (4 atoms, 9×9×9 k-mesh, spin-polarised, light settings): 48 s on 4 vCPUs (Intel Xeon).", "r²SCAN0 single point, 6 runs (spin-polarised): from 46 s (4 atoms, 432 k-points) to 2.4 min (8 atoms, 216 k-points) on 16 vCPUs (AMD EPYC), summing to 9.2 min.", "r²SCAN0 relaxation (8 atoms, 216 k-points, spin-polarised, 5 steps): 6.2 min on 16 vCPUs (AMD EPYC).", "Together these used 4.6 vCPU-hours."]}}